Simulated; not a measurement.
{"series": "Wet etching by H₂O₂, keeping its O–O bond, with 3 further water molecules: Ge–OGe(OH)₃, with OH or F on the centre", "what_changes": "the number of F groups on the centre", "about": "These values are gathered from the members' own records, and the series may have further members that aren't given here. A pair of members is compared in the methods that have both. The methods disagree on it if two put it in opposite orders, each by more than any stated margin, and it's otherwise too close to tell if one is within that margin. Signs are counted likewise. A percentage is null where the mean size is within the margin. Agreement between methods doesn't show that they're right.", "quantities": [{"quantity": "the free-energy barrier at 25 °C, in kJ/mol, as the largest rise from the separate reactants, their complex or an intermediate", "methods_and_checks": ["Each cluster is a free molecule, whose name gives the bond that breaks after a dash, or as atoms 1 and 2 of its SMILES, and one step's rate isn't a film's etch rate. The functionals' values are def2-TZVPD single points by PySCF 2.15.1, in SMD water unless another continuum is named, on B3LYP-D4's structures, which a learned potential proposed, and with B3LYP-D4's vibrations. Any CCSD(T) is Psi4 1.11's DLPNO, with MP2's correction to the basis limit and ωB97M-V's solvation. The separate reactants are the cluster alone, and the etchant with its waters, each at 1 mol/L but for water, which is pure. Every method's barrier is along the path whose top is the lowest found by ωB97M-V, though it may start from a minimum beside that path, and every method's highest free energy is on that same path, which needn't be the lowest by the other methods. These calculations missed their check against measurements. ωB97M-V's barriers are 13 kJ/mol (17%) off on average for molecules in water, and order 49 of 53 clearly different pairs rightly, but its differences are about as far off as the measured ones are large. Against films' etch rates it's 27 kJ/mol (30%) off for Si, Ge and their compounds, and 44 (54%) too low for metals' oxides. It orders only 24 of 35 clear pairs of films rightly, and wrongly makes nitride faster than silica in dilute HF, and Ge slower than Si in H₂O₂."], "members": [{"member": "Ge(OH)₃–OGe(OH)₃", "note": "Associative.", "ωB97M-V": 47.1, "PBE0-D3(BJ)": 47.7, "r²SCAN-D4": 34.8, "LC-ωPBE-D3(BJ)": 53.9, "ωB97M-V in C-PCM": 47.7}, {"member": "Ge(OH)₂F–OGe(OH)₃", "note": "Associative.", "ωB97M-V": 37.1, "PBE0-D3(BJ)": 39.9, "r²SCAN-D4": 27.0, "LC-ωPBE-D3(BJ)": 46.2, "ωB97M-V in C-PCM": 37.7}, {"member": "Ge(OH)F₂–OGe(OH)₃", "note": "Associative. Its record lists a doubt.", "PBE0-D3(BJ)": 34.4, "r²SCAN-D4": 24.7, "LC-ωPBE-D3(BJ)": 35.8, "ωB97M-V in C-PCM": 26.1}, {"member": "GeF₃–OGe(OH)₃", "note": "Associative.", "ωB97M-V": 46.6, "PBE0-D3(BJ)": 40.3, "r²SCAN-D4": 42.8, "LC-ωPBE-D3(BJ)": 45.2, "ωB97M-V in C-PCM": 49.7}]}, {"quantity": "the path's highest free energy above the separate reactants at 25 °C, in kJ/mol", "methods_and_checks": ["Each cluster is a free molecule, whose name gives the bond that breaks after a dash, or as atoms 1 and 2 of its SMILES, and one step's rate isn't a film's etch rate. The functionals' values are def2-TZVPD single points by PySCF 2.15.1, in SMD water unless another continuum is named, on B3LYP-D4's structures, which a learned potential proposed, and with B3LYP-D4's vibrations. Any CCSD(T) is Psi4 1.11's DLPNO, with MP2's correction to the basis limit and ωB97M-V's solvation. The separate reactants are the cluster alone, and the etchant with its waters, each at 1 mol/L but for water, which is pure. Every method's barrier is along the path whose top is the lowest found by ωB97M-V, though it may start from a minimum beside that path, and every method's highest free energy is on that same path, which needn't be the lowest by the other methods. These calculations missed their check against measurements. ωB97M-V's barriers are 13 kJ/mol (17%) off on average for molecules in water, and order 49 of 53 clearly different pairs rightly, but its differences are about as far off as the measured ones are large. Against films' etch rates it's 27 kJ/mol (30%) off for Si, Ge and their compounds, and 44 (54%) too low for metals' oxides. It orders only 24 of 35 clear pairs of films rightly, and wrongly makes nitride faster than silica in dilute HF, and Ge slower than Si in H₂O₂."], "members": [{"member": "Ge(OH)₃–OGe(OH)₃", "ωB97M-V": 47.1, "PBE0-D3(BJ)": 47.7, "r²SCAN-D4": 34.8, "LC-ωPBE-D3(BJ)": 53.9, "ωB97M-V in C-PCM": 47.7}, {"member": "Ge(OH)₂F–OGe(OH)₃", "ωB97M-V": 37.1, "PBE0-D3(BJ)": 39.9, "r²SCAN-D4": 27.0, "LC-ωPBE-D3(BJ)": 46.2, "ωB97M-V in C-PCM": 37.7}, {"member": "Ge(OH)F₂–OGe(OH)₃", "ωB97M-V": 27.6, "PBE0-D3(BJ)": 32.0, "r²SCAN-D4": 16.7, "LC-ωPBE-D3(BJ)": 35.8, "ωB97M-V in C-PCM": 26.1}, {"member": "GeF₃–OGe(OH)₃", "ωB97M-V": 26.6, "PBE0-D3(BJ)": 21.0, "r²SCAN-D4": 18.9, "LC-ωPBE-D3(BJ)": 30.2, "ωB97M-V in C-PCM": 33.7}], "agreement": {"margin": 4.0, "all methods": {"on_each_member's_sign": {"agree": 4, "disagree": 0}, "on_each_pair's_order": {"agree": 4, "disagree": 1, "too_close_to_tell": 1}}, "PBE0-D3(BJ) against ωB97M-V": {"on_each_member's_sign": {"agree": 4, "disagree": 0}, "on_each_pair's_order": {"agree": 5, "disagree": 0, "too_close_to_tell": 1}, "mean_difference": 0.55, "mean_absolute_difference_as_percent_of_the_mean_size": 9.7, "mean_absolute_difference_in_changes_between_members_as_percent_of_their_mean_size": 45.4}, "r²SCAN-D4 against ωB97M-V": {"on_each_member's_sign": {"agree": 4, "disagree": 0}, "on_each_pair's_order": {"agree": 5, "disagree": 0, "too_close_to_tell": 1}, "mean_difference": -10.3, "mean_absolute_difference_as_percent_of_the_mean_size": 29.6, "mean_absolute_difference_in_changes_between_members_as_percent_of_their_mean_size": 20.6}, "LC-ωPBE-D3(BJ) against ωB97M-V": {"on_each_member's_sign": {"agree": 4, "disagree": 0}, "on_each_pair's_order": {"agree": 5, "disagree": 0, "too_close_to_tell": 1}, "mean_difference": 6.92, "mean_absolute_difference_as_percent_of_the_mean_size": 20.0, "mean_absolute_difference_in_changes_between_members_as_percent_of_their_mean_size": 25.2}, "ωB97M-V in C-PCM against ωB97M-V": {"on_each_member's_sign": {"agree": 4, "disagree": 0}, "on_each_pair's_order": {"agree": 4, "disagree": 0, "too_close_to_tell": 2}, "mean_difference": 1.7, "mean_absolute_difference_as_percent_of_the_mean_size": 7.1, "mean_absolute_difference_in_changes_between_members_as_percent_of_their_mean_size": 36.3}}}, {"quantity": "the free energy of the whole reaction with the neutral reagent, between separate molecules with no explicit water at 25 °C, in kJ/mol", "methods_and_checks": ["Each cluster is a free molecule, whose name gives the bond that breaks after a dash, or as atoms 1 and 2 of its SMILES, and one step's rate isn't a film's etch rate. The functionals' values are def2-TZVPD single points by PySCF 2.15.1, in SMD water unless another continuum is named, on B3LYP-D4's structures, which a learned potential proposed, and with B3LYP-D4's vibrations. Any CCSD(T) is Psi4 1.11's DLPNO, with MP2's correction to the basis limit and ωB97M-V's solvation. The separate reactants are the cluster alone, and the etchant with its waters, each at 1 mol/L but for water, which is pure.", "Against eight measured equilibria, ωB97M-V's net reactions are 28 kJ/mol (109%) too favourable for the four in which HF replaces a borate's OH, and 6 (47%) off on average for the rest."], "members": [{"member": "Ge(OH)₃–OGe(OH)₃", "ωB97M-V": 13.9, "PBE0-D3(BJ)": 15.0, "r²SCAN-D4": 10.6, "LC-ωPBE-D3(BJ)": 16.6, "CCSD(T)": 13.1, "ωB97M-V in C-PCM": 16.8}, {"member": "Ge(OH)₂F–OGe(OH)₃", "ωB97M-V": 18.6, "PBE0-D3(BJ)": 19.3, "r²SCAN-D4": 14.7, "LC-ωPBE-D3(BJ)": 21.2, "CCSD(T)": 17.9, "ωB97M-V in C-PCM": 21.1}, {"member": "Ge(OH)F₂–OGe(OH)₃", "ωB97M-V": 24.8, "PBE0-D3(BJ)": 25.5, "r²SCAN-D4": 20.9, "LC-ωPBE-D3(BJ)": 27.6, "CCSD(T)": 24.6, "ωB97M-V in C-PCM": 27.5}, {"member": "GeF₃–OGe(OH)₃", "ωB97M-V": 24.4, "PBE0-D3(BJ)": 24.5, "r²SCAN-D4": 19.9, "LC-ωPBE-D3(BJ)": 28.1, "CCSD(T)": 23.4, "ωB97M-V in C-PCM": 25.6}], "agreement": {"margin": 4.0, "all methods": {"on_each_member's_sign": {"agree": 4, "disagree": 0}, "on_each_pair's_order": {"agree": 5, "disagree": 0, "too_close_to_tell": 1}}, "PBE0-D3(BJ) against ωB97M-V": {"on_each_member's_sign": {"agree": 4, "disagree": 0}, "on_each_pair's_order": {"agree": 5, "disagree": 0, "too_close_to_tell": 1}, "mean_difference": 0.65, "mean_absolute_difference_as_percent_of_the_mean_size": 3.2, "mean_absolute_difference_in_changes_between_members_as_percent_of_their_mean_size": 7.8}, "r²SCAN-D4 against ωB97M-V": {"on_each_member's_sign": {"agree": 4, "disagree": 0}, "on_each_pair's_order": {"agree": 5, "disagree": 0, "too_close_to_tell": 1}, "mean_difference": -3.9, "mean_absolute_difference_as_percent_of_the_mean_size": 19.1, "mean_absolute_difference_in_changes_between_members_as_percent_of_their_mean_size": 9.4}, "LC-ωPBE-D3(BJ) against ωB97M-V": {"on_each_member's_sign": {"agree": 4, "disagree": 0}, "on_each_pair's_order": {"agree": 5, "disagree": 0, "too_close_to_tell": 1}, "mean_difference": 2.95, "mean_absolute_difference_as_percent_of_the_mean_size": 14.4, "mean_absolute_difference_in_changes_between_members_as_percent_of_their_mean_size": 8.8}, "CCSD(T) against ωB97M-V": {"on_each_member's_sign": {"agree": 4, "disagree": 0}, "on_each_pair's_order": {"agree": 5, "disagree": 0, "too_close_to_tell": 1}, "mean_difference": -0.675, "mean_absolute_difference_as_percent_of_the_mean_size": 3.3, "mean_absolute_difference_in_changes_between_members_as_percent_of_their_mean_size": 6.5}, "ωB97M-V in C-PCM against ωB97M-V": {"on_each_member's_sign": {"agree": 4, "disagree": 0}, "on_each_pair's_order": {"agree": 5, "disagree": 0, "too_close_to_tell": 1}, "mean_difference": 2.33, "mean_absolute_difference_as_percent_of_the_mean_size": 11.4, "mean_absolute_difference_in_changes_between_members_as_percent_of_their_mean_size": 13.8}}}]}